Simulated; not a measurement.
{"formula": "BaAgMnCl6", "space_group": "P-31c", "property": "Bader charges", "method": {"name": "r²SCAN+U+rVV10 (U = 1.7 eV on Mn), with Bader's analysis of the density", "program": "our DFT code", "known_error": "In our tests on over 100 crystals, our DFT code's and VASP's mean charges of an element differed by 0.01 e in the median, and by about 0.3 e at most, in perchlorates, where our DFT code's match a calculation with all the electrons."}, "notes": ["A Bader charge is not an oxidation state: in a salt it's usually smaller, and in an alloy it also counts how the atoms share the space.", "Our own script averages the atoms' charges, and gives any maximum of the density on a bond between two like atoms of a non-metal or metalloid to those atoms.", "Electrons between the atoms, as in an electride, count as an atom's unless the density has a maximum there.", "The remaining notes are on the crystal's structure and ground state.", "r²SCAN+U+rVV10 can choose the wrong magnetic order, or give one to a crystal that really has none."], "caution": "The crystal's structure or ground state is in some doubt; see the notes after the results.", "structure": {"cell": {"a": 6.944, "c": 11.073}, "sites": [["Ag", "2b", 0, 0, 0], ["Ba", "2c", "1/3", "2/3", 0.25], ["Mn", "2d", "2/3", "1/3", 0.25], ["Cl", "12i", 0.0691, 0.3637, 0.619]], "relaxed_in": "r²SCAN+U+rVV10 (U = 1.7 eV on Mn)", "starting_structure": "a calculated one from the Alexandria database"}, "values": {"mean_charges_e": {"Ag": 0.78, "Ba": 1.63, "Mn": 1.52, "Cl": -0.66}, "mean_basin_volumes_Å3": {"Ag": 18.4, "Ba": 27.8, "Mn": 10.3, "Cl": 29.1}}, "ground_state": {"method": "r²SCAN+U+rVV10", "program": "our DFT code", "energy_above_hull_meV_per_atom": 90, "magnetic_order": "ferromagnetic"}, "notes_on_the_results": {"notes": ["The remaining notes are on the crystal's structure and ground state.", "The Mn ions lie on a symmetry axis and, by a rough count from the net moment, may have their d level partly filled, and no run started from a Jahn–Teller distortion that alternates from ion to ion. So r²SCAN+U+rVV10 could have missed a gap that needs such a distortion, or an order of the orbitals or charges.", "The crystal comes out as a metal with its U, which suits insulators: a U favours moments, and an order of charges or orbitals that would open a gap can be missed."]}, "run_times": {"this_property": ["Our DFT code, r²SCAN+U+rVV10 single point with Bader charges (18 atoms, 245 k-points, spin-polarised): 32 s on 16 vCPUs (AMD EPYC)."]}}